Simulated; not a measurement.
{"formula": "BaC2O4", "space_group": "P-1", "property": "Bader charges", "method": {"name": "r²SCAN, with Bader's analysis of the density", "program": "our DFT code", "known_error": "In our tests on over 100 crystals, our DFT code's and VASP's mean charges of an element differed by 0.01 e in the median, and by about 0.3 e at most, in perchlorates, where our DFT code's match a calculation with all the electrons."}, "notes": ["A Bader charge is not an oxidation state: in a salt it's usually smaller, and in an alloy it also counts how the atoms share the space.", "Our own script averages the atoms' charges, and gives any maximum of the density on a bond between two like atoms of a non-metal or metalloid to those atoms.", "The remaining notes are on the crystal's structure and ground state.", "The gap in r²SCAN is typically 20 to 30% too narrow, by our tests."], "values": {"mean_charges_e": {"Ba": 1.71, "C": 1.74, "O": -1.3}, "mean_basin_volumes_Å3": {"Ba": 24.7, "C": 5.2, "O": 16.3}}, "structure": {"cell": {"a": 4.553, "b": 5.121, "c": 8.802, "alpha": 79.41, "beta": 87.14, "gamma": 84.91}, "sites": [["Ba", "2i", 0.1461, 0.0074, 0.2533], ["C", "2i", 0.3659, 0.4993, 0.56], ["C", "2i", 0.3704, 0.6008, 0.0175], ["O", "2i", 0.2027, 0.7123, 0.5522], ["O", "2i", 0.2088, 0.5332, 0.1351], ["O", "2i", 0.3373, 0.2864, 0.6535], ["O", "2i", 0.3425, 0.8214, 0.9268]], "relaxed_in": "r²SCAN", "starting_structure": "a calculated one from the Alexandria database"}, "ground_state": {"method": "r²SCAN", "program": "our DFT code", "energy_above_hull_meV_per_atom": 77, "magnetic_order": "none"}, "run_times": {"this_property": ["Our DFT code, r²SCAN single point with Bader charges (14 atoms, 192 k-points): 13 s on 16 vCPUs (AMD EPYC)."]}}